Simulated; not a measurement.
{"formula": "SrPt2B2C", "space_group": "I4/mmm", "property": "electric field gradients and quadrupole couplings", "method": {"name": "r²SCAN", "program": "dft", "known_error": "These runs use's own PAW data, which differ from the ground state's."}, "notes": ["The gradients are for atoms at rest. Vzz is the tensor's principal value of largest size. A coupling is the size of eQVzz/h, for the isotope's tabulated quadrupole moment Q (Stone, IAEA, INDC(NDS)-0833, 2021).", "Spin–orbit coupling is left out, which can move the gradients at and beside Pt. In our tests it moved some heavy elements' by next to nothing, and Bi's in Bi₂Se₃ by over half.", "We haven't compared a gradient at Pt with measurement, so the known error doesn't cover it."], "caution": "Some of these results are doubtful; see the notes after them.", "values": {"sites": {"Sr": {"Vzz_1e21_V_per_m2": 3.95, "asymmetry": 0.0, "isotope": "87Sr", "quadrupole_coupling_size_MHz": 29.1, "highest_NQR_line_MHz": 4.85}, "Pt": {"Vzz_1e21_V_per_m2": 31.6, "asymmetry": 0.0, "Vzz_axis": "along c"}, "B": {"Vzz_1e21_V_per_m2": -1.73, "asymmetry": 0.0, "isotope": "11B", "quadrupole_coupling_size_MHz": 1.7, "highest_NQR_line_MHz": 0.849}, "C": {"Vzz_1e21_V_per_m2": -2.28, "asymmetry": 0.0}}}, "structure": {"cell": {"a": 3.912, "c": 10.551}, "sites": [["Sr", "2a", 0, 0, 0], ["Pt", "4d", 0, 0.5, 0.25], ["B", "4e", 0, 0, 0.3606], ["C", "2b", 0, 0, 0.5]], "relaxed_in": "r²SCAN", "starting_structure": "a calculated one from the Alexandria database"}, "ground_state": {"method": "r²SCAN", "program": "dft", "energy_above_hull_meV_per_atom": 39, "magnetic_order": "none"}, "notes_on_the_results": {"notes": ["By Löwdin's projections in the DFT code, Pt's d orbitals hold 8.84 electrons, and dxy + dx²−y² − (dxz + dyz)/2 − dz² is −0.19, with z along the axis of Vzz. These counts move charge from anions to cations, so they compare only between sites with like neighbours, and to about 0.03 electron. A positive imbalance makes Vzz more positive, but uneven p orbitals, which aren't counted, often outweigh it.", "The gradient at Pt is what is left of large parts that cancel.", "At Sr, B and C, a coarser mesh of k-points may change the gradient by up to a quarter, or by 0.04 × 10²¹ V/m² where it is small."]}, "run_times": {"this_property": ["r²SCAN single point with electric field gradients (6 atoms, 5,400 k-points): 16 s on 4 vCPUs (Intel Xeon).", "r²SCAN single point with electric field gradients on a coarser k-mesh as a check (6 atoms, 2,304 k-points): 25 s on 4 vCPUs (Intel Xeon).", "r²SCAN single point (6 atoms, 1,125 k-points): 9 s on 4 vCPUs (AMD EPYC).", "Together these used 3.3 vCPU-minutes."]}}